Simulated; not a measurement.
{"material": "amorphous Hf₅₂Al₃₁Si₁₇ oxide", "nominal_atomic_percent": {"Al": 10.9, "Hf": 18.28, "O": 64.85, "Si": 5.98}, "how_its_cells_were_made": "The learned potential PET-MAD-S 1.6 cooled 6 melts of about 99 atoms (starting temperature 3900 to 4500 K) at 86 to 99 K/ps, with its pressure corrected to DFT's, to 45% of their starting temperature, and then to 300 K in a few ps. VASP, in r²SCAN+rVV10 without spin, then relaxed each glass's atoms and volume at 0 K. Springs kept the hot anions from pairing. So fast a quench leaves more disorder than a real glass has, and the composition may really crystallise or unmix.", "cell": "Number 2 of 6. One cell's values scatter about the glass's.", "atoms_in_the_cell": {"Al": 12, "Hf": 18, "O": 66, "Si": 6}, "structure": {"method": "A learned potential's quench, last relaxed in r²SCAN+rVV10 by our DFT code.", "cubic_cell_side_angstrom": 10.749, "positions_angstrom": {"Al": [[1.08, 9.35, 1.6], [3.12, 5.99, 10.5], [3.83, 4.98, 5.92], [0.29, 9.9, 9.33], [5.25, 5.01, 1.08], [2.81, 8.06, 8.08], [4.83, 1.86, 2.28], [7.78, 8.02, 8.27], [1.63, 2.65, 5.58], [5.91, 5.44, 4.3], [3.16, 2.88, 8.4], [10.02, 2.94, 4.42]], "Hf": [[0.86, 6.02, 5.43], [7.84, 10.12, 0.13], [7.9, 4.21, 1.84], [9.1, 8.95, 5.85], [3.49, 10.63, 4.16], [6.71, 8.84, 3.0], [0.11, 2.36, 8.13], [5.98, 2.64, 9.95], [0.12, 6.63, 8.5], [5.23, 5.65, 8.43], [0.61, 4.01, 0.05], [8.11, 0.9, 3.29], [9.24, 7.02, 1.08], [5.26, 8.34, 5.79], [5.82, 2.15, 5.46], [5.31, 10.52, 8.71], [3.25, 7.16, 3.08], [8.22, 4.86, 9.54]], "O": [[5.55, 9.9, 4.44], [10.3, 2.16, 10.28], [1.02, 3.01, 3.87], [4.08, 5.83, 4.26], [4.2, 1.15, 5.49], [4.1, 0.18, 2.11], [4.45, 4.74, 10.16], [9.43, 9.63, 9.93], [5.05, 8.52, 1.91], [2.17, 4.46, 5.58], [7.88, 1.76, 5.38], [0.45, 0.49, 8.31], [5.26, 4.01, 5.36], [9.56, 7.15, 4.93], [6.55, 4.0, 8.61], [8.75, 2.9, 3.09], [3.88, 6.16, 1.35], [7.79, 8.38, 1.27], [3.4, 8.67, 4.56], [3.94, 4.27, 7.61], [1.85, 3.13, 9.53], [1.9, 4.33, 1.63], [2.69, 8.73, 1.4], [4.31, 9.95, 10.36], [6.63, 0.79, 10.02], [8.24, 9.73, 4.07], [10.73, 8.07, 1.52], [6.89, 10.68, 1.96], [2.08, 2.31, 7.21], [1.85, 7.02, 6.98], [9.6, 4.9, 0.88], [4.41, 1.73, 8.95], [10.08, 4.76, 4.44], [6.12, 1.86, 3.48], [0.16, 9.53, 5.32], [1.49, 6.79, 3.65], [3.78, 7.01, 9.18], [1.42, 5.84, 10.12], [9.28, 0.59, 1.43], [1.32, 8.51, 8.98], [6.07, 4.77, 2.66], [9.22, 6.75, 9.84], [7.79, 3.19, 0.08], [4.17, 9.18, 7.49], [10.08, 1.01, 4.05], [1.36, 10.24, 3.08], [3.3, 2.38, 2.97], [6.14, 7.31, 4.2], [7.12, 6.4, 8.48], [1.81, 0.84, 5.04], [6.42, 1.04, 7.26], [4.76, 6.47, 6.61], [10.63, 2.67, 6.07], [6.91, 5.52, 0.4], [8.76, 2.27, 7.96], [7.52, 5.22, 5.03], [6.81, 9.17, 9.25], [8.49, 6.09, 2.79], [9.47, 8.03, 7.67], [0.9, 2.08, 1.56], [8.78, 10.57, 6.94], [10.43, 5.62, 6.95], [0.81, 10.56, 0.29], [10.17, 4.43, 9.09], [5.22, 2.99, 1.02], [7.05, 8.48, 6.64]], "Si": [[1.88, 3.0, 2.53], [8.84, 5.82, 4.39], [10.64, 1.13, 0.7], [4.08, 9.56, 1.14], [0.55, 0.02, 4.41], [8.07, 1.22, 6.97]]}}, "density": {"method": "The volume that VASP's r²SCAN+rVV10 gave after the learned potential's quench.", "known_error": "It was 4% from the measured density (root mean square) in 45 oxide glasses and dense films.", "g_per_cm3": 6.37}, "thermal_conductivity": {"method": "Calculated by the harmonic theory of Allen and Feldman, in r²SCAN+rVV10 without spin, by our plane-wave PAW DFT code. That relaxed the cell's atoms again at its volume, to 0.003 eV/Å, and found its force constants by perturbation theory, at 500 eV and Γ. They were interpolated to 4×4×4 wavevectors, with the long-ranged forces of the Born charges. A mode's diffusivity sums its couplings to the others by the heat flux, and we gave that sum's delta function a Gaussian's standard deviation of 1.3 meV, which is four spacings of the lower half of the modes. The modes have Bose–Einstein statistics, and the structure is frozen at every temperature. Anharmonicity, the long free paths of sound waves, any electrons' heat and a film's interfaces are left out.", "known_error": "It usually reads low, and it failed its check on films. For about 55 bulk oxide glasses at room temperature, it gave a median 0.8 of the measured value, and 0.65 to 1.1 for eight in ten. About a quarter of those were measured as diffusivities, which we multiplied by our own heat capacities. For 19 oxide and nitride films the median was 0.8 too, but that range was 0.5 to 1.6, and it predicted the changes between one laboratory's films no better than assuming none. In–Zn and In–Ga–Zn oxides read 0.45 to 0.75, and no oxide of Hf or Zr could be checked. Other temperatures are nearly unchecked, and the cold values can be much lower still, as Si₃N₄'s was at 100 K.", "at_300_k_w_per_m_k": 0.793, "along_x_y_and_z_at_300_k_w_per_m_k": [0.816, 0.719, 0.843], "by_temperature_w_per_m_k": {"100 K": 0.363, "150 K": 0.517, "200 K": 0.636, "250 K": 0.726, "300 K": 0.793, "400 K": 0.879, "500 K": 0.93, "600 K": 0.961}}, "dielectric_response": {"method": "Perturbation theory in r²SCAN+rVV10 by our DFT code, on a shifted 2×2×2 mesh, with the ions' part from the harmonic modes at Γ. One soft mode can dominate that part in a cell.", "known_error": "These weren't themselves checked against measurements. In 356 oxide cells both constants were a median 2% above those of a method in VASP, whose static constant erred by about 25% against measured oxides. That one was 1.6 to 1.8 times too high for five of nine films with much La or Zr, and only 0.4 to 0.6 of the four highest measured constants, those of Nb₂O₅, SrTa₂O₆, LaLuO₃ and a bismuth borate.", "electronic_dielectric_constant": 3.45, "static_dielectric_constant": 11.9, "mean_born_charges_e": {"Al": 3.04, "Hf": 4.66, "O": -2.13, "Si": 3.35}}, "run_times": ["r²SCAN+rVV10 relaxation, perturbation theory with a field and Allen–Feldman sums in our DFT code (102 atoms): 676 s on 16 vCPUs (AMD EPYC)."]}